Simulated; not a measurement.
{"material": "amorphous SiZrO₄ on InGaSb₂", "family": "amorphous insulators on silicon, germanium and other cubic channels", "design": {"channel": "InGaSb2", "host": "Si", "guest": "Zr", "share": 0.5, "nitrogen": 0}, "what": "one cell of amorphous SiZrO₄", "formula": "Zr18O72Si18", "method": "Quenched from the melt with the learned potential PET-MAD, which also gave the vibrations, and relaxed with its cell in r²SCAN (our DFT code). The gap with vibrations is from one snapshot, so its difference from the gap at rest is noisy. A gap is at Γ. It passes over one filled level for every 20 anions, and up to as many empty ones that are spread over fewer than ten atoms. The optical permittivity is from r²SCAN in VASP.", "check_against_measurements": {"summary": "This method failed its check, against internal photoemission from one group on 12 channels and photoemission from seven groups on silicon. Between channels, a change in the insulator's conduction edge over the channel's valence edge was 0.68 eV off (root mean square), where 0.5 was allowed and predicting no change gives 0.70. A change of insulator was 0.69 eV off for electrons, against 0.64, and 0.87 for holes, against 0.92. Without silica, both were about twice as far off as predicting no change. Against internal photoemission, the conduction edges of insulators other than silica lay 0.5 eV too low on silicon, on average, and 0.5 eV too high on germanium. Barriers for holes were 0.7 eV too high on average, and Al₂O₃'s and HfO₂'s on silicon 0.9 to 2.3 eV too high. Nine of the alloy channels weren't compared, SiGe among them. The channel's gap, which the barrier for electrons subtracts, is unchecked, as are the density, the permittivity and the bonds.", "properties": {}}, "caveats": ["By our own rule, a cell is partly crystallised if its cations' strongest Bragg peak is over half a perfect crystal's. Glassy ones have 0.15 to 0.4 of it, and some lie between.", "The hybrid's gaps of these glasses can miss those of real films by about 2 eV either way. Silica's is 9.9 eV against a measured 8.9 (Afanas'ev and Stesmans, 2000)."], "quench_ps": 13.8, "partly_crystallised": false, "density_g_cm3": 3.43, "optical_permittivity_zz": 2.902, "gap_ev": {"r2scan": 4.677, "hse06": 5.825, "dielectric_dependent_pbe0": 7.557, "dielectric_dependent_pbe0_with_vibrations": 7.346}, "cations": {"Si": {"anions_around": 4.0, "median_bond_angstrom": 1.625}, "Zr": {"anions_around": 5.944, "median_bond_angstrom": 2.101}}, "largest_force_left_ev_angstrom": 0.059, "structure_from_learned_potential": {"lattice_angstrom": [[11.76, 0.0, 0.0], [0.0, 11.76, 0.0], [0.0, 0.0, 11.76]], "sites_fractional": [["Zr", 0.514, 0.9166, 0.1074], ["O", 0.0103, 0.8006, 0.3015], ["O", 0.448, 0.0449, 0.9929], ["Zr", 0.1412, 0.3962, 0.6364], ["Si", 0.7538, 0.6556, 0.0074], ["Zr", 0.6295, 0.6244, 0.2739], ["O", 0.6668, 0.6263, 0.1086], ["Zr", 0.3315, 0.808, 0.5839], ["Si", 0.2898, 0.1588, 0.5116], ["O", 0.3986, 0.259, 0.8], ["Si", 0.7623, 0.219, 0.8938], ["O", 0.7691, 0.9556, 0.6976], ["O", 0.8633, 0.1443, 0.8272], ["Si", 0.9889, 0.0343, 0.0421], ["Si", 0.0956, 0.9737, 0.5664], ["Si", 0.4833, 0.0511, 0.6405], ["Zr", 0.4299, 0.3459, 0.6235], ["O", 0.594, 0.6108, 0.475], ["Si", 0.3962, 0.7522, 0.3057], ["O", 0.5216, 0.0589, 0.7737], ["O", 0.118, 0.5523, 0.5831], ["O", 0.825, 0.3104, 0.4254], ["O", 0.348, 0.1392, 0.3905], ["Zr", 0.1621, 0.2283, 0.0986], ["O", 0.0032, 0.4409, 0.3821], ["O", 0.9818, 0.9419, 0.94], ["Si", 0.6429, 0.3651, 0.71], ["O", 0.7629, 0.4311, 0.722], ["O", 0.409, 0.1587, 0.5922], ["O", 0.0608, 0.4394, 0.7978], ["O", 0.8875, 0.3815, 0.1985], ["O", 0.836, 0.512, 0.5138], ["O", 0.4245, 0.9933, 0.2269], ["O", 0.3865, 0.6417, 0.577], ["Zr", 0.9964, 0.2813, 0.8667], ["O", 0.7286, 0.8433, 0.5098], ["O", 0.6472, 0.4573, 0.2792], ["O", 0.3894, 0.8216, 0.4256], ["O", 0.0832, 0.3722, 0.9912], ["Si", 0.4594, 0.576, 0.477], ["O", 0.9153, 0.5953, 0.7324], ["O", 0.1096, 0.3382, 0.2148], ["O", 0.6557, 0.2716, 0.8161], ["O", 0.1672, 0.6822, 0.7781], ["Zr", 0.7516, 0.3259, 0.2782], ["O", 0.8451, 0.3199, 0.9362], ["O", 0.6655, 0.9672, 0.1321], ["O", 0.8667, 0.0598, 0.0959], ["O", 0.8744, 0.6782, 0.0722], ["Si", 0.0039, 0.6405, 0.0886], ["O", 0.2321, 0.8676, 0.9271], ["O", 0.8142, 0.9728, 0.2964], ["Si", 0.9122, 0.4018, 0.4814], ["O", 0.2768, 0.1537, 0.1871], ["O", 0.0871, 0.006, 0.1316], ["Zr", 0.5157, 0.1652, 0.9032], ["O", 0.4806, 0.611, 0.8624], ["O", 0.5319, 0.4443, 0.7262], ["O", 0.219, 0.9756, 0.3161], ["O", 0.5097, 0.7738, 0.2253], ["O", 0.2737, 0.2444, 0.9726], ["O", 0.7632, 0.6949, 0.3488], ["Si", 0.3182, 0.0622, 0.2796], ["O", 0.491, 0.8435, 0.9449], ["O", 0.2812, 0.7614, 0.234], ["O", 0.4376, 0.4431, 0.486], ["O", 0.9851, 0.3462, 0.5845], ["O", 0.2528, 0.2872, 0.544], ["Zr", 0.0956, 0.7817, 0.9008], ["Zr", 0.3674, 0.9293, 0.8493], ["Zr", 0.7558, 0.6568, 0.5266], ["Zr", 0.3346, 0.5939, 0.7845], ["O", 0.3021, 0.4502, 0.6948], ["O", 0.919, 0.7349, 0.5305], ["Si", 0.0095, 0.4267, 0.2453], ["Zr", 0.577, 0.7396, 0.8259], ["O", 0.6746, 0.1506, 0.974], ["Si", 0.7647, 0.0444, 0.1905], ["O", 0.7095, 0.7627, 0.9334], ["Si", 0.6703, 0.9119, 0.6123], ["O", 0.5992, 0.2887, 0.6057], ["O", 0.0805, 0.7562, 0.0814], ["O", 0.0371, 0.157, 0.988], ["Si", 0.2723, 0.2088, 0.8391], ["O", 0.0434, 0.5943, 0.9605], ["O", 0.3832, 0.9567, 0.6496], ["Si", 0.7908, 0.5579, 0.7723], ["O", 0.0389, 0.0221, 0.6832], ["O", 0.1951, 0.0657, 0.5384], ["O", 0.4294, 0.6194, 0.345], ["O", 0.2499, 0.5187, 0.9168], ["O", 0.1587, 0.8462, 0.5847], ["O", 0.7177, 0.169, 0.2251], ["O", 0.7717, 0.5569, 0.9096], ["Zr", 0.032, 0.6818, 0.6486], ["O", 0.704, 0.647, 0.7087], ["O", 0.1571, 0.2515, 0.7736], ["O", 0.9841, 0.8128, 0.7705], ["Zr", 0.9132, 0.9722, 0.7767], ["Zr", 0.8838, 0.8572, 0.3972], ["Si", 0.1191, 0.4846, 0.9166], ["O", 0.5914, 0.0178, 0.5646], ["O", 0.2804, 0.0734, 0.8249], ["O", 0.9936, 0.9614, 0.4771], ["O", 0.5811, 0.8343, 0.6824], ["O", 0.3723, 0.7736, 0.7561], ["O", 0.0338, 0.5516, 0.1861], ["Zr", 0.1396, 0.8603, 0.2224]]}, "structure_after_r2scan": {"lattice_angstrom": [[11.377, 0.058, 0.161], [0.058, 11.897, 0.107], [0.161, 0.107, 11.804]], "sites_fractional": [["Zr", 0.5199, 0.9139, 0.1069], ["O", 0.0208, 0.8111, 0.2922], ["O", 0.4308, 0.0342, 0.9965], ["Zr", 0.1349, 0.4011, 0.6304], ["Si", 0.7597, 0.6592, 0.0035], ["Zr", 0.6398, 0.63, 0.2734], ["O", 0.6684, 0.6314, 0.1061], ["Zr", 0.3524, 0.8108, 0.5968], ["Si", 0.2902, 0.1597, 0.5081], ["O", 0.3883, 0.2549, 0.7817], ["Si", 0.7421, 0.2175, 0.902], ["O", 0.754, 0.9273, 0.7126], ["O", 0.841, 0.1397, 0.8311], ["Si", 0.9879, 0.0417, 0.0339], ["Si", 0.0975, 0.9714, 0.5716], ["Si", 0.484, 0.0573, 0.6507], ["Zr", 0.4242, 0.3444, 0.616], ["O", 0.5973, 0.6186, 0.4697], ["Si", 0.4027, 0.7608, 0.312], ["O", 0.5188, 0.0665, 0.7828], ["O", 0.117, 0.5549, 0.5733], ["O", 0.8131, 0.3064, 0.4294], ["O", 0.3497, 0.1432, 0.3856], ["Zr", 0.1625, 0.2163, 0.0924], ["O", 0.0044, 0.424, 0.3833], ["O", 0.9716, 0.9403, 0.9475], ["Si", 0.631, 0.3747, 0.7235], ["O", 0.7563, 0.4362, 0.7318], ["O", 0.4121, 0.1583, 0.586], ["O", 0.0588, 0.4402, 0.7974], ["O", 0.88, 0.3776, 0.2038], ["O", 0.8314, 0.5082, 0.5109], ["O", 0.4369, 0.9969, 0.2291], ["O", 0.3923, 0.6403, 0.5857], ["Zr", 0.9837, 0.2845, 0.8626], ["O", 0.7342, 0.8473, 0.5055], ["O", 0.6433, 0.4639, 0.283], ["O", 0.3927, 0.8265, 0.4314], ["O", 0.0863, 0.362, 0.9856], ["Si", 0.4605, 0.5796, 0.4772], ["O", 0.9198, 0.5967, 0.7233], ["O", 0.1059, 0.3228, 0.2088], ["O", 0.6345, 0.2828, 0.8309], ["O", 0.175, 0.6746, 0.7777], ["Zr", 0.7383, 0.3238, 0.2839], ["O", 0.8308, 0.3131, 0.9435], ["O", 0.6748, 0.9669, 0.1277], ["O", 0.8699, 0.0779, 0.1006], ["O", 0.8828, 0.6765, 0.0688], ["Si", 0.0133, 0.6324, 0.0928], ["O", 0.2259, 0.8648, 0.9338], ["O", 0.817, 0.9784, 0.2964], ["Si", 0.9043, 0.3937, 0.4829], ["O", 0.2934, 0.1624, 0.1785], ["O", 0.0978, 0.0257, 0.1175], ["Zr", 0.4857, 0.1701, 0.9151], ["O", 0.5006, 0.6123, 0.8675], ["O", 0.5123, 0.453, 0.7287], ["O", 0.2174, 0.9863, 0.3039], ["O", 0.525, 0.7785, 0.2355], ["O", 0.2855, 0.2343, 0.9621], ["O", 0.7767, 0.6973, 0.3471], ["Si", 0.3251, 0.0693, 0.2742], ["O", 0.4984, 0.8454, 0.9451], ["O", 0.2959, 0.7787, 0.2279], ["O", 0.4419, 0.4476, 0.4827], ["O", 0.9733, 0.3433, 0.5911], ["O", 0.2502, 0.287, 0.5392], ["Zr", 0.097, 0.7677, 0.8998], ["Zr", 0.3645, 0.9294, 0.8575], ["Zr", 0.7641, 0.6577, 0.5243], ["Zr", 0.3578, 0.5806, 0.78], ["O", 0.2953, 0.4482, 0.6866], ["O", 0.9283, 0.7345, 0.5248], ["Si", 0.0081, 0.415, 0.2462], ["Zr", 0.5806, 0.7463, 0.8207], ["O", 0.6477, 0.1545, 0.985], ["Si", 0.7629, 0.05, 0.1928], ["O", 0.7202, 0.7655, 0.9266], ["Si", 0.6659, 0.9054, 0.6092], ["O", 0.6, 0.3003, 0.6165], ["O", 0.0925, 0.7455, 0.0839], ["O", 0.0377, 0.1567, 0.9685], ["Si", 0.2614, 0.2043, 0.828], ["O", 0.0567, 0.585, 0.9658], ["O", 0.3825, 0.962, 0.6627], ["Si", 0.7929, 0.5617, 0.7721], ["O", 0.028, 0.016, 0.6854], ["O", 0.1964, 0.0654, 0.5403], ["O", 0.4205, 0.6267, 0.3505], ["O", 0.2635, 0.5025, 0.907], ["O", 0.1677, 0.8478, 0.5943], ["O", 0.7048, 0.1685, 0.2307], ["O", 0.7807, 0.56, 0.9095], ["Zr", 0.0435, 0.6876, 0.6444], ["O", 0.7046, 0.6502, 0.7068], ["O", 0.1454, 0.2495, 0.766], ["O", 0.9838, 0.8094, 0.7767], ["Zr", 0.9016, 0.9652, 0.7861], ["Zr", 0.8903, 0.8617, 0.3943], ["Si", 0.1267, 0.4748, 0.9129], ["O", 0.5972, 0.0222, 0.5741], ["O", 0.2696, 0.0703, 0.8249], ["O", 0.9994, 0.9581, 0.4783], ["O", 0.5629, 0.8217, 0.6569], ["O", 0.3802, 0.7688, 0.7688], ["O", 0.0353, 0.541, 0.1902], ["Zr", 0.1487, 0.8713, 0.2057]]}, "run_times": ["r²SCAN and HSE06 on the channel's crystal in our DFT code (8 atoms): 296 s on 16 vCPUs (Intel Xeon).", "melt, quench and vibrations of the glass with PET-MAD, 6 runs (108 atoms): 3,154 to 3,234 s each on 4 vCPUs (AMD EPYC).", "r²SCAN relaxation of the glass in our DFT code, 6 runs (108 atoms): 109 to 678 s each on 16 vCPUs (AMD EPYC, Intel Xeon).", "levels of the glass in our DFT code, once with HSE06 and twice with dielectric-dependent PBE0, 6 runs (108 atoms): 219 to 726 s each on 16 vCPUs (AMD EPYC, Intel Xeon).", "melt and quench of the insulator on the channel with PET-MAD, 10 runs (274 atoms): 768 to 1,519 s each on 16 vCPUs (AMD EPYC, Intel Xeon).", "r²SCAN relaxation of the stack in our DFT code, 10 runs (274 atoms): 313 to 685 s each on 16 vCPUs (AMD EPYC, Intel Xeon)."]}